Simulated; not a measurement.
{"property": "adsorption energy", "adsorbate": "EtOH", "adsorbate_name": "ethanol", "adsorbate_formula": "C2H6O", "surface": "graphite(0001)", "series": ["Adsorption of water and the alcohols, ROH, on graphite(0001), changing the group R", "Adsorption of EtOH on layered materials, changing the material"], "definition": "The energy of the slab with one adsorbate, less those of the relaxed clean slab and the free adsorbate, so that a negative one means binding. It has no zero-point, thermal or spin–orbit term.", "method": "Plane-wave PAW DFT, with a dipole correction and Gaussian smearing of 0.2 eV, extrapolated to none. r²SCAN+rVV10 relaxed the slabs at a cutoff of 570 eV with a shifted 3×3 mesh. rev-vdW-DF2 and RPBE-D3 are self-consistent single points on those structures, at 510 eV. D3 is the dftd3 library's, with zero damping for RPBE. The free adsorbate is in a box, at Γ with 0.01 eV of smearing, relaxed from a conformer that the learned potential OrbMol chose. The DFT code's cutoffs are the middle of a smooth edge, and its single points have its search for lower electronic states. The slab's runs have no spin.", "slab": "The slab was cut from the bulk crystal, with 3 sheets. The lowest 2 are held. Its cell has 150 C, and one adsorbate on one side, which is 0.77 per nm².", "search": "The learned potential PET-MAD with D3 and another learned potential proposed poses from 240 starts and 48 further moves. DFT took a few steps in 10 trials, and went on to relax 4. The search was for the whole molecule, and didn't look for its reactions, whose products may lie much lower. Starts were put in contact, so a barrier may lie between the gas and a structure here.", "known_errors": "Against 9 measured energies of hydrocarbons, N₂ and CO on graphite or graphene, r²SCAN+rVV10 passed our check. It missed them by 0.01 eV on average (3% of their mean), and changes between like cases by 0.02 eV (7%). The other methods' errors in the energies were 6% in rev-vdW-DF2 and 6% in RPBE-D3. In 76 adsorptions of molecules on silicon and, less often, its oxide and nitride, mostly weak ones, the mean differences from our values corrected to CCSD(T) were 8% (0.05 eV) for r²SCAN+rVV10, 10% for rev-vdW-DF2, 12% for ωB97M-V, 15% for RPBE-D3 and 17% for HSE06-D3. In 70 random cases, two searches that were at least as thorough as this one differed by over 0.05 eV in five (by up to 1.2 eV, or about 50%), and in a sixth only one of them found a minimum with the molecule whole. So a lower structure is missed in a few per cent or more. In 25 cases, 1.3 to 2 times the area moved the energy by 0.02 eV on average (1%), and 0.19 at most. In 27 cases on nine crystalline faces, a slab half as thick again moved it by 0.01 eV on average (1%) and 0.08 at most, but on rutile TiO₂(110) the thickness moved it by up to 0.3 eV (12%).", "adsorption_energy_eV": {"r²SCAN+rVV10": -0.32, "rev-vdW-DF2": -0.28, "RPBE-D3": -0.32}, "agreement": "The 3 functionals agree on the sign. They span 0.04 eV, or 12% of r²SCAN+rVV10's value.", "in_r²SCAN+rVV10": {"geometry": {"about": "A bond here is a distance within 0.4 Å of the sum of two covalent radii, or 0.3 Å with H.", "binding": "No atom of it is within bonding distance of the surface, and it has no ordinary hydrogen bond.", "pair_that_comes_nearest_to_a_bond_ang": {"adsorbate H to surface C": 2.72}, "height_of_its_lowest_O_over_the_outermost_C_ang": 3.2, "largest_move_in_the_slab_but_for_H_ang": {"C": 0.02}, "shortest_distance_to_its_periodic_images_ang": 9.06}, "parts_of_the_energy_eV": {"straining_the_slab": 0.0, "straining_the_adsorbate": 0.0, "joining_the_two_in_those_shapes": -0.32}, "rVV10's_term_within_the_whole_eV": -0.2, "bader_charges_e": {"net_on_the_adsorbate's_atoms": -0.01}, "dipole_of_the_free_adsorbate_debye": 1.54, "work_function_clean_and_covered_eV": [4.29, 4.54], "other_relaxed_structures": [{"binding": "No atom of it is within bonding distance of the surface, and it has no ordinary hydrogen bond.", "energy_from_the_same_zero_eV": -0.29}], "structure": {"about": "In Å, from the slab's nearest atom, with z along the outward normal.", "cell_ang": [[12.274, 0.0, 0.0], [-6.137, 10.629, 0.0], [0.0, 0.0, 28.0]], "adsorbate": ["C -1.16 1.19 3.54", "C 0.14 1.95 3.41", "O 1.26 1.09 3.21", "H -1.12 0.49 4.38", "H -1.36 0.61 2.63", "H -2.00 1.87 3.69", "H 0.07 2.69 2.60", "H 0.36 2.49 4.33", "H 1.08 0.55 2.43"], "nearest_atoms_of_the_slab": ["C 0.00 0.00 0.00", "C 1.23 -0.71 0.01", "C 0.00 1.42 -0.01", "C 2.46 0.00 0.01", "C 1.23 2.13 0.00", "C -2.46 0.00 0.00", "C 2.46 1.42 0.00", "C -1.23 -0.71 0.00", "C -2.46 1.42 0.00", "C -1.23 2.13 0.00", "C 1.23 3.54 0.00", "C -1.23 3.54 0.01", "C 0.00 4.25 0.01", "C 1.23 -2.13 0.01", "C -3.68 -0.71 0.01", "C 3.68 -0.71 0.01", "C -1.23 -2.13 0.01", "C -3.68 2.13 0.01", "C 2.45 4.25 0.01", "C 3.68 2.13 0.01"]}}, "orbital_levels_from_the_vacuum_eV": {"about": "An empty level within 1.2 eV of the vacuum is left out.", "r²SCAN+rVV10": {"free_adsorbate": {"highest_filled": -6.51}}}, "runs_below": "They are those on the slab with its adsorbate, and any that ran out of memory. The references' had like inputs, and are left out with their warnings. The first steps were stopped after six on purpose, which the DFT code can call a failure.", "run_times": ["relaxations with a learned potential, and not DFT (159 atoms): 29 s on one shared H100.", "search for poses with the learned potential PET-MAD-S 1.6.0 and D3 (159 atoms): 2,639 s on 16 vCPUs (AMD EPYC).", "r²SCAN+rVV10 first steps from several poses in the DFT code, 3 runs (159 atoms): 888 to 1,658 s each on 8 vCPUs (AMD EPYC).", "r²SCAN+rVV10 relaxation, 4 runs (159 atoms): 114 to 1,015 s each on 8 vCPUs (AMD EPYC).", "r²SCAN+rVV10 single point, 4 runs (159 atoms): 116 to 946 s each on 8 vCPUs (AMD EPYC, Intel Xeon).", "rev-vdW-DF2 and RPBE single points (159 atoms): 393 s on 8 vCPUs (Intel Xeon)."]}